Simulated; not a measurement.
{"formula": "NaInSiS4", "space_group": "Cmcm", "property": "band gap", "method": {"name": "HSE06, without phonons or spin–orbit coupling, but for the values that name the coupling", "program": "dft", "known_error": "In our tests on 150 semiconductors to which it gave 1 to 4 eV, HSE06 missed the measured gap by 0.3 eV on average, and was up to about 1 eV too narrow in ionic ones."}, "notes": ["Coordinates of k are in the reciprocal axes of the conventional cell."], "structure": {"cell": {"a": 7.678, "b": 11.655, "c": 7.387}, "sites": [["Na", "4a", 0, 0, 0], ["In", "4c", 0, 0.3648, 0.25], ["Si", "4c", 0, 0.6386, 0.25], ["S", "8f", 0, 0.246, 0.5266], ["S", "8g", 0.2181, 0.524, 0.25]], "relaxed_in": "r²SCAN", "starting_structure": "a calculated one from the Alexandria database"}, "values": {"band_gap_eV": 2.59, "gap_type": "indirect", "valence_top_at": "zone-boundary point k = (0, 1, 0)", "conduction_bottom_at": "Γ", "least_direct_gap_eV": 2.74, "least_direct_gap_at": "Γ", "band_gap_with_spin_orbit_eV": 2.59}, "ground_state": {"method": "r²SCAN", "program": "dft", "energy_above_hull_meV_per_atom": 32, "band_gap_eV": 1.93, "magnetic_order": "none"}, "notes_on_the_results": {"notes": ["Spin–orbit coupling doesn't change the gap in r²SCAN on this structure, and so is taken not to change HSE06's."]}, "run_times": {"this_property": ["HSE06 single point with band energies (14 atoms, 36 k-points, bands at 3 k-points): 16 s on 16 vCPUs (Intel Xeon).", "r²SCAN+SOC single point with band energies (14 atoms, 36 k-points, with a search for the band edges over many further k-points): 13 s on 16 vCPUs (Intel Xeon).", "Together these used 7.7 vCPU-minutes.", "Of these, the runs added for a study of the band edges with spin–orbit coupling (methods run: r²SCAN+SOC) used 3.5 vCPU-minutes.", "A calculation may also rest on runs that weren't added for it."]}}